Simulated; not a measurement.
{"formula": "Zr2Ti4Ga3N3", "space_group": "C2/c", "property": "orbital make-up of the electronic states", "method": {"name": "r²SCAN, with Löwdin's projections of the states", "program": "our DFT code", "known_error": "In our tests on 61 crystals, our DFT code and VASP agreed within 0.05 eV on a centre and 1 point on a share nine times in ten, but another choice of orbitals often changes a share by 10 to 60% of itself, and typically moves a centre by 0.1 eV, or by 0.3 for an early metal's d and 0.7 for a metal's p."}, "notes": ["Our DFT code projects the states on free atoms' orbitals, made orthogonal by Löwdin's method, and our own script averages over energy, so counts and shares are approximate.", "A shell's centre is the mean energy of the middle 80% of its filled states, over all its element's atoms, and its marks are the means around their 10% and 90% points. Its count includes its share of the bonds, so a formally empty shell has one too.", "What a shell has below the lowest energy that is counted, as in the 2s bands of N, O and F, is left out, so its count can be short.", "Energies are from the Fermi level, and states are counted down to −12 eV, or −17 for Ga 4s. A shell may have gaps between its marks, so its centre is a mean and needn't be a level. Weight in a distant band can pull a mark far out, and the centre too.", "Densities of states are of both spins, and are converged to about 5%, except beside narrow peaks and in dips. Those at the Fermi level are averaged over about 0.1 eV, so beside a steep edge they take in its tail.", "The rest of the states lies in shells that aren't named, such as most elements' outer s, or in no orbital, as between the atoms. Most metals' empty p shells aren't projected on, so their neighbours' counts and shares take in part of that weight."], "values": {"filled_shells": {"Zr 4d": {"electrons_per_atom": 2.8, "centre_eV": -2.77, "lower_mark_eV": -6.2, "upper_mark_eV": -0.5}, "Ti 3d": {"electrons_per_atom": 2.7, "centre_eV": -2.7, "lower_mark_eV": -6.0, "upper_mark_eV": -0.4}, "Ga 4s": {"electrons_per_atom": 1.1, "centre_eV": -7.01, "lower_mark_eV": -9.8, "upper_mark_eV": -3.4}, "Ga 4p": {"electrons_per_atom": 2.4, "centre_eV": -3.31, "lower_mark_eV": -7.7, "upper_mark_eV": -1.3}, "N 2p": {"electrons_per_atom": 4.1, "centre_eV": -5.53, "lower_mark_eV": -6.6, "upper_mark_eV": -4.5}}, "states_at_the_fermi_level_per_eV_per_atom": 0.37, "mean_states_per_eV_per_atom_in_ranges_from_the_fermi_level": {"−1.5 to 0 eV": 0.37, "−0.3 to 0 eV": 0.37, "0 to 0.3 eV": 0.42, "0 to 1.5 eV": 0.56}, "shares_at_the_fermi_level_percent": {"Ti 3d": 64, "Zr 4d": 20, "Ga 4p": 7, "N 2p": 3, "Ga 4s": 1, "the rest": 4}, "states_at_the_fermi_level_per_eV_per_atom_of_its_element": {"Zr 4d": 0.44, "Ti 3d": 0.7, "Ga 4s": 0.021, "Ga 4p": 0.11, "N 2p": 0.048}}, "structure": {"cell": {"a": 9.222, "b": 5.323, "c": 13.695, "beta": 103.02}, "sites": [["Zr", "8f", 0.0448, 0.0818, 0.8911], ["Ti", "8f", 0.11, 0.4107, 0.0804], ["Ti", "8f", 0.2262, 0.4192, 0.4197], ["Ga", "4e", 0, 0.4726, 0.25], ["Ga", "8f", 0.2222, 0.1376, 0.2512], ["N", "4c", 0.25, 0.25, 0], ["N", "8f", 0.0841, 0.2515, 0.4999]], "relaxed_in": "r²SCAN", "starting_structure": "a calculated one from the Open Quantum Materials Database"}, "ground_state": {"method": "r²SCAN", "program": "our DFT code", "energy_above_hull_meV_per_atom": 15, "magnetic_order": "none"}, "notes_on_the_results": {"notes": ["Within 1.5 eV of the Fermi level the density of states, per eV and atom and averaged over about 0.1 eV, is highest (0.80) at the upper end of that range. Within 1.5 eV of the Fermi level it is lowest (0.29) at −1.20 eV."]}, "run_times": {"this_property": ["Our DFT code, r²SCAN single point with density of states (24 atoms, 8×8×8 k-mesh, 15×15×15 k-mesh for the density of states): 6.9 min on 16 vCPUs (Intel Xeon)."]}}